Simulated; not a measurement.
{"pair": "Be–Br", "atomic_numbers": [4, 35], "series": ["Short-range repulsion between Be and another atom", "Short-range repulsion between Br and another atom"], "about": "The energy of two neutral atoms as they're pushed together, over that of the separate atoms in the same method. It sets how an ion scatters and slows in plasma etching, sputtering and implantation. Each value is that of the lowest electronic state found with the nuclei at rest. A real collision can be too fast to stay in that state, and can eject electrons, and in a solid the neighbours change the last few eV.", "method": "All-electron calculations in PySCF, spin-unrestricted, with scalar relativity (spin-free X2C), Gaussian nuclei, density fitting and no spin–orbit coupling. The basis is Dyall's uncontracted all-electron triple-zeta one, to which we added even-tempered diffuse functions, and d and f functions in its gaps. It has no counterpoise correction. Of the functionals, r²SCAN is the main one, and only ωB97M-V has a term for dispersion.", "search": "At each distance r²SCAN searched the spins and the numbers of filled σ, π, δ and φ orbitals, in the like double-zeta basis, with real orbitals and the symmetry C2v. It moved one electron at a time, tried the neighbouring distances' configurations and orbitals, and tried opposite spins on the two atoms. The other methods ranked up to twelve of its configurations within 2 eV of its lowest, in that basis. Its own lowest few and each of theirs were then run in the triple-zeta basis, where each method gives its lowest. They all start from r²SCAN's orbitals, so they can miss a state that it puts higher or lacks, as where Hartree–Fock would part the two spins further, or slide into another of the same symmetry. No solution's stability was tested, so one may be a saddle point, and too high. For each free atom, up to eight within 2 eV were run in every method. A d-block atom was also run from every high-spin filling of its s and d orbitals, and of their hybrids. Under about 100 eV, Hartree–Fock then made a like search of its own for the pair, and gives the lower of its two results. MP2 and CCSD(T) weren't run on that search's states.", "correlated_methods": "CCSD(T) is unrestricted MP2 in the triple-zeta basis, plus the difference between CCSD(T) and MP2 in the double-zeta one, without its highest empty orbitals. For the pair it's the lowest over the configurations that are lowest in r²SCAN, ωB97M-V or MP2. A run with an amplitude over 0.6 has broken down, and isn't counted, for the pair or for an atom. CCSD(T) also needs the same Hartree–Fock determinant in both bases. So under 100 eV it isn't given where a jump in the difference between their MP2 correlation energies suggests otherwise, as at about 0.2% of points. MP2 and CCSD(T) correlate the outer 29 of the 39 electrons, and are given only at distances where a gap still lies between those and the rest. In MP2 tests of four heavy pairs that freeze shallow shells, that raised the repulsion by up to 4% at 20 to 110 eV, and by up to 16% at a few eV.", "formulas": "ZBL, Kr–C and Molière aren't calculations of this pair. They're the general screened Coulomb formulas that simulators of sputtering and implantation use, with the last two on Firsov's screening length, as in SDTrimSP's manual (Mutzke et al., report IPP 2019-02).", "numerical_checks": "A sample of 89 pairs was searched again, about twice as widely. Atoms with open d shells are the hardest to search, and there is one such atom in 39 of those pairs, and two in 14. Of the sample's 1845 distances, the second search was over 0.05 eV lower at 5 (at worst by 0.08 eV, for Mg–La at 2.2 Å, or 4% of its energy of 2.11 eV), and the first at 4 (at worst by 0.12 eV, for Br–Zr at 2 Å, or 7.1% of its energy of -1.67 eV). At 24 test geometries of 12 pairs, a much finer grid, exact integrals on the same density, and dropping fewer nearly dependent functions each moved r²SCAN's repulsion by at most 0.004 eV, and at most 0.7%.", "lab_check": "This sort of pair hasn't been checked against measurements, which we have only for pairs of noble gases. Pairs of noble gases missed our check against 26 curves of 14 pairs, which were fitted to the scattering of fast beams between 1954 and 1974, and mostly come from one review (Leonas, Sov. Phys. Usp. 15, 266 (1973)). At the middles of those curves, from 0.4 to 78 eV, r²SCAN's closest approach is off by a mean 5.4% (the mark was 5%, the signed mean is +3.7% and the worst 13%), CCSD(T)'s by 5.4% and the ZBL formula's by 9.7%. In its changes between pairs, of a mean 0.61 Å, r²SCAN is off by 21% (the mark was a third), with the right sign in 219 of the 222 over 0.1 Å.", "free_atoms_in_r²SCAN": {"Be": {"spin": 0, "highest_filled_level_eV": -5.75}, "Br": {"spin": 1, "highest_filled_level_eV": -7.75}}, "energies_eV": [{"distance_Å": 0.1, "r²SCAN": 9750.7, "LDA": 9745.9, "PBE0": 9749.8, "ωB97M-V": 9751.3, "Hartree–Fock": 9753.4, "MP2": 9751.1, "CCSD(T)": 9751.2, "ZBL": 9862.8, "Kr–C": 9937.5, "Molière": 9492.5}, {"distance_Å": 0.125, "r²SCAN": 6756.5, "LDA": 6751.6, "PBE0": 6755.6, "ωB97M-V": 6757.1, "Hartree–Fock": 6758.8, "MP2": 6756.7, "CCSD(T)": 6756.8, "ZBL": 6852.2, "Kr–C": 6893.3, "Molière": 6597.0}, {"distance_Å": 0.15, "r²SCAN": 4883.8, "LDA": 4879.5, "PBE0": 4883.1, "ωB97M-V": 4884.3, "Hartree–Fock": 4885.6, "MP2": 4883.6, "CCSD(T)": 4883.7, "ZBL": 4997.0, "Kr–C": 5028.5, "Molière": 4819.5}, {"distance_Å": 0.2, "r²SCAN": 2789.3, "LDA": 2785.8, "PBE0": 2788.9, "ωB97M-V": 2789.7, "Hartree–Fock": 2790.5, "MP2": 2788.6, "CCSD(T)": 2788.7, "ZBL": 2918.4, "Kr–C": 2954.4, "Molière": 2846.0}, {"distance_Å": 0.25, "r²SCAN": 1756.1, "LDA": 1752.4, "PBE0": 1755.7, "ωB97M-V": 1756.6, "Hartree–Fock": 1757.6, "MP2": 1755.5, "CCSD(T)": 1755.7, "ZBL": 1848.5, "Kr–C": 1891.4, "Molière": 1843.0}, {"distance_Å": 0.3, "r²SCAN": 1195.1, "LDA": 1191.0, "PBE0": 1194.8, "ωB97M-V": 1195.8, "Hartree–Fock": 1197.7, "MP2": 1195.0, "CCSD(T)": 1195.3, "ZBL": 1235.9, "Kr–C": 1280.2, "Molière": 1271.3}, {"distance_Å": 0.35, "r²SCAN": 855.5, "LDA": 851.1, "PBE0": 855.5, "ωB97M-V": 856.6, "Hartree–Fock": 859.8, "MP2": 856.1, "CCSD(T)": 856.7, "ZBL": 859.8, "Kr–C": 901.0, "Molière": 917.7}, {"distance_Å": 0.4, "r²SCAN": 622.7, "LDA": 618.8, "PBE0": 622.9, "ωB97M-V": 623.7, "Hartree–Fock": 627.2, "MP2": 623.3, "CCSD(T)": 624.1, "ZBL": 616.9, "Kr–C": 653.0, "Molière": 685.1}, {"distance_Å": 0.45, "r²SCAN": 455.2, "LDA": 452.0, "PBE0": 455.3, "ωB97M-V": 455.9, "Hartree–Fock": 458.5, "MP2": 455.3, "CCSD(T)": 456.0, "ZBL": 453.8, "Kr–C": 484.2, "Molière": 524.5}, {"distance_Å": 0.5, "r²SCAN": 336.3, "LDA": 333.7, "PBE0": 336.5, "ωB97M-V": 337.0, "Hartree–Fock": 338.9, "MP2": 336.2, "CCSD(T)": 336.8, "ZBL": 340.8, "Kr–C": 365.8, "Molière": 409.3}, {"distance_Å": 0.6, "r²SCAN": 193.0, "LDA": 190.9, "PBE0": 193.2, "ωB97M-V": 193.6, "Hartree–Fock": 195.1, "MP2": 192.8, "CCSD(T)": 193.4, "ZBL": 202.0, "Kr–C": 218.4, "Molière": 259.8}, {"distance_Å": 0.7, "r²SCAN": 118.6, "LDA": 116.8, "PBE0": 118.8, "ωB97M-V": 119.2, "Hartree–Fock": 120.7, "MP2": 118.6, "CCSD(T)": 119.1, "ZBL": 126.0, "Kr–C": 136.8, "Molière": 171.2}, {"distance_Å": 0.8, "r²SCAN": 76.8, "LDA": 75.23, "PBE0": 76.96, "ωB97M-V": 77.36, "Hartree–Fock": 78.69, "MP2": 76.87, "CCSD(T)": 77.32, "ZBL": 81.62, "Kr–C": 88.92, "Molière": 115.7}, {"distance_Å": 0.9, "r²SCAN": 50.6, "LDA": 49.23, "PBE0": 50.74, "ωB97M-V": 51.13, "Hartree–Fock": 52.39, "MP2": 50.68, "CCSD(T)": 51.17, "ZBL": 54.46, "Kr–C": 59.52, "Molière": 79.6}, {"distance_Å": 1.0, "r²SCAN": 32.77, "LDA": 31.54, "PBE0": 32.89, "ωB97M-V": 33.26, "Hartree–Fock": 34.44, "MP2": 32.81, "CCSD(T)": 33.34, "ZBL": 37.2, "Kr–C": 40.78, "Molière": 55.5}, {"distance_Å": 1.1, "r²SCAN": 20.29, "LDA": 19.22, "PBE0": 20.4, "ωB97M-V": 20.77, "Hartree–Fock": 21.81, "MP2": 20.3, "CCSD(T)": 20.86, "ZBL": 25.91, "Kr–C": 28.48, "Molière": 39.11}, {"distance_Å": 1.2, "r²SCAN": 11.64, "LDA": 10.73, "PBE0": 11.77, "ωB97M-V": 12.13, "Hartree–Fock": 13.02, "MP2": 11.65, "CCSD(T)": 12.21, "ZBL": 18.34, "Kr–C": 20.19, "Molière": 27.79}, {"distance_Å": 1.3, "r²SCAN": 5.773, "LDA": 5.021, "PBE0": 5.917, "ωB97M-V": 6.282, "Hartree–Fock": 7.011, "MP2": 5.801, "CCSD(T)": 6.354, "ZBL": 13.17, "Kr–C": 14.49, "Molière": 19.89}, {"distance_Å": 1.4, "r²SCAN": 1.883, "LDA": 1.263, "PBE0": 2.043, "ωB97M-V": 2.415, "Hartree–Fock": 3.002, "MP2": 1.933, "CCSD(T)": 2.477, "ZBL": 9.586, "Kr–C": 10.5, "Molière": 14.32}, {"distance_Å": 1.5, "r²SCAN": -0.633, "LDA": -1.146, "PBE0": -0.459, "ωB97M-V": -0.079, "Hartree–Fock": 0.389, "MP2": -0.56, "CCSD(T)": -0.025, "ZBL": 7.058, "Kr–C": 7.676, "Molière": 10.37}, {"distance_Å": 1.6, "r²SCAN": -2.206, "LDA": -2.634, "PBE0": -2.019, "ωB97M-V": -1.633, "Hartree–Fock": -1.259, "MP2": -2.11, "CCSD(T)": -1.584, "ZBL": 5.254, "Kr–C": 5.647, "Molière": 7.535}], "closest_approach": {"about": "The turning point of a head-on collision with that energy in the centre-of-mass frame, by interpolating each method's energies.", "values": [{"energy_eV": 1, "distance_Å": {"r²SCAN": 1.43, "LDA": 1.409, "PBE0": 1.436, "ωB97M-V": 1.451, "Hartree–Fock": 1.473, "MP2": 1.432, "CCSD(T)": 1.453, "ZBL": 2.234, "Kr–C": 2.194, "Molière": 2.259}, "formulas'_errors_in_%_of_r²SCAN's_distance": {"ZBL": 56.2, "Kr–C": 53.4, "Molière": 57.9}, "of_the_methods_but_Hartree–Fock": {"spread_in_%_of_r²SCAN's_distance": 3.1, "against_ZBL": "all stop the atoms closer together"}}, {"energy_eV": 3, "distance_Å": {"r²SCAN": 1.367, "LDA": 1.348, "PBE0": 1.371, "ωB97M-V": 1.382, "Hartree–Fock": 1.4, "MP2": 1.368, "CCSD(T)": 1.384, "ZBL": 1.8, "Kr–C": 1.812, "Molière": 1.895}, "formulas'_errors_in_%_of_r²SCAN's_distance": {"ZBL": 31.7, "Kr–C": 32.6, "Molière": 38.7}, "of_the_methods_but_Hartree–Fock": {"spread_in_%_of_r²SCAN's_distance": 2.6, "against_ZBL": "all stop the atoms closer together"}}, {"energy_eV": 10, "distance_Å": {"r²SCAN": 1.224, "LDA": 1.211, "PBE0": 1.226, "ωB97M-V": 1.232, "Hartree–Fock": 1.245, "MP2": 1.224, "CCSD(T)": 1.233, "ZBL": 1.386, "Kr–C": 1.415, "Molière": 1.511}, "formulas'_errors_in_%_of_r²SCAN's_distance": {"ZBL": 13.3, "Kr–C": 15.6, "Molière": 23.4}, "of_the_methods_but_Hartree–Fock": {"spread_in_%_of_r²SCAN's_distance": 1.8, "against_ZBL": "all stop the atoms closer together"}}, {"energy_eV": 30, "distance_Å": {"r²SCAN": 1.019, "LDA": 1.011, "PBE0": 1.02, "ωB97M-V": 1.023, "Hartree–Fock": 1.031, "MP2": 1.02, "CCSD(T)": 1.023, "ZBL": 1.059, "Kr–C": 1.085, "Molière": 1.177}, "formulas'_errors_in_%_of_r²SCAN's_distance": {"ZBL": 3.9, "Kr–C": 6.5, "Molière": 15.5}, "of_the_methods_but_Hartree–Fock": {"spread_in_%_of_r²SCAN's_distance": 1.3, "against_ZBL": "all stop the atoms closer together"}}, {"energy_eV": 100, "distance_Å": {"r²SCAN": 0.738, "LDA": 0.734, "PBE0": 0.739, "ωB97M-V": 0.74, "Hartree–Fock": 0.743, "MP2": 0.738, "CCSD(T)": 0.739, "ZBL": 0.752, "Kr–C": 0.772, "Molière": 0.838}, "formulas'_errors_in_%_of_r²SCAN's_distance": {"ZBL": 1.9, "Kr–C": 4.6, "Molière": 13.6}, "of_the_methods_but_Hartree–Fock": {"spread_in_%_of_r²SCAN's_distance": 0.7, "against_ZBL": "all stop the atoms closer together"}}, {"energy_eV": 300, "distance_Å": {"r²SCAN": 0.52, "LDA": 0.518, "PBE0": 0.52, "ωB97M-V": 0.52, "Hartree–Fock": 0.521, "MP2": 0.519, "CCSD(T)": 0.52, "ZBL": 0.523, "Kr–C": 0.537, "Molière": 0.567}, "formulas'_errors_in_%_of_r²SCAN's_distance": {"ZBL": 0.7, "Kr–C": 3.4, "Molière": 9.2}, "of_the_methods_but_Hartree–Fock": {"spread_in_%_of_r²SCAN's_distance": 0.4, "against_ZBL": "all stop the atoms closer together"}}, {"energy_eV": 1000, "distance_Å": {"r²SCAN": 0.3261, "LDA": 0.3254, "PBE0": 0.3261, "ωB97M-V": 0.3262, "Hartree–Fock": 0.3267, "MP2": 0.3261, "CCSD(T)": 0.3262, "ZBL": 0.3286, "Kr–C": 0.3347, "Molière": 0.3362}, "formulas'_errors_in_%_of_r²SCAN's_distance": {"ZBL": 0.8, "Kr–C": 2.6, "Molière": 3.1}, "of_the_methods_but_Hartree–Fock": {"spread_in_%_of_r²SCAN's_distance": 0.2, "against_ZBL": "all stop the atoms closer together"}}, {"energy_eV": 3000, "distance_Å": {"r²SCAN": 0.1929, "LDA": 0.1928, "PBE0": 0.1929, "ωB97M-V": 0.1929, "Hartree–Fock": 0.1929, "MP2": 0.1928, "CCSD(T)": 0.1929, "ZBL": 0.1972, "Kr–C": 0.1984, "Molière": 0.1945}, "formulas'_errors_in_%_of_r²SCAN's_distance": {"ZBL": 2.2, "Kr–C": 2.9, "Molière": 0.8}, "of_the_methods_but_Hartree–Fock": {"spread_in_%_of_r²SCAN's_distance": 0.1, "against_ZBL": "all stop the atoms closer together"}}]}, "momentum_transfer_cross_section": {"about": "The classical scattering integral of 1 − cos θ over the impact area, at that energy in the centre-of-mass frame, by our own quadrature. A calculated curve counts only where it's positive, so the pair's attraction is left out. The nuclear stopping is the energy that the moving atom loses to one at rest, integrated over the impact area, and so is that area times half its loss in a head-on collision. It's for the elements' mean masses, and leaves out electronic stopping.", "values": [{"energy_eV": 100, "area_Å²": {"r²SCAN": 2.19, "LDA": 2.16, "PBE0": 2.19, "ωB97M-V": 2.19, "Hartree–Fock": 2.22, "MP2": 2.19, "CCSD(T)": 2.19, "ZBL": 2.23, "Kr–C": 2.35, "Molière": 2.78}, "formulas'_errors_in_%_of_r²SCAN's_area": {"ZBL": 1.9, "Kr–C": 7.3, "Molière": 27.4}, "nuclear_stopping": {"Be on Br": {"energy_in_the_laboratory_eV": 111, "eV_Å²": {"r²SCAN": 44.3, "ZBL": 45.1}}, "Br on Be": {"energy_in_the_laboratory_eV": 987, "eV_Å²": {"r²SCAN": 393.0, "ZBL": 400.0}}}}, {"energy_eV": 300, "area_Å²": {"r²SCAN": 1.11, "LDA": 1.1, "PBE0": 1.11, "ωB97M-V": 1.11, "Hartree–Fock": 1.12, "MP2": 1.11, "CCSD(T)": 1.11, "ZBL": 1.13, "Kr–C": 1.19, "Molière": 1.37}, "formulas'_errors_in_%_of_r²SCAN's_area": {"ZBL": 1.7, "Kr–C": 7.3, "Molière": 23.7}, "nuclear_stopping": {"Be on Br": {"energy_in_the_laboratory_eV": 334, "eV_Å²": {"r²SCAN": 67.4, "ZBL": 68.5}}, "Br on Be": {"energy_in_the_laboratory_eV": 2960, "eV_Å²": {"r²SCAN": 597.0, "ZBL": 608.0}}}}, {"energy_eV": 1000, "area_Å²": {"r²SCAN": 0.475, "LDA": 0.473, "PBE0": 0.475, "ωB97M-V": 0.476, "Hartree–Fock": 0.478, "MP2": 0.475, "CCSD(T)": 0.476, "ZBL": 0.474, "Kr–C": 0.496, "Molière": 0.526}, "formulas'_errors_in_%_of_r²SCAN's_area": {"ZBL": -0.3, "Kr–C": 4.4, "Molière": 10.6}, "nuclear_stopping": {"Be on Br": {"energy_in_the_laboratory_eV": 1113, "eV_Å²": {"r²SCAN": 96.3, "ZBL": 96.1}}, "Br on Be": {"energy_in_the_laboratory_eV": 9866, "eV_Å²": {"r²SCAN": 854.0, "ZBL": 852.0}}}}, {"energy_eV": 3000, "area_Å²": {"r²SCAN": 0.181, "LDA": 0.18, "PBE0": 0.181, "ωB97M-V": 0.181, "Hartree–Fock": 0.181, "MP2": 0.181, "CCSD(T)": 0.181, "ZBL": 0.187, "Kr–C": 0.192, "Molière": 0.189}, "formulas'_errors_in_%_of_r²SCAN's_area": {"ZBL": 3.5, "Kr–C": 6.2, "Molière": 4.8}, "nuclear_stopping": {"Be on Br": {"energy_in_the_laboratory_eV": 3338, "eV_Å²": {"r²SCAN": 110.0, "ZBL": 114.0}}, "Br on Be": {"energy_in_the_laboratory_eV": 29599, "eV_Å²": {"r²SCAN": 974.0, "ZBL": 1010.0}}}}]}, "electronic_states": {"about": "In r²SCAN. The screening is the energy as a share of the bare nuclei's repulsion. The spin is the excess of electrons with one spin over those with the other, or 2S. Where S² is well over S(S + 1), the determinant mixes several spin states, and its spin needn't be the true ground state's. Other methods' spins are given where their lowest configuration's differs. A dipole is positive if the second atom's end is. The next configuration's energy is over the lowest's, and is given only where one that was run lies within 1 eV. It has to differ in its numbers of σ, π, δ or φ electrons, or of doubly filled orbitals.", "values": [{"distance_Å": 0.1, "screening": 0.484, "electrons": "19 σ, 16 π, 4 δ", "spin": 1, "S²": 0.76, "highest_filled_level_eV": -3.0, "dipole_D": 1.26, "starts_tried": 13}, {"distance_Å": 0.125, "screening": 0.419, "electrons": "19 σ, 16 π, 4 δ", "spin": 1, "S²": 0.76, "highest_filled_level_eV": -2.84, "dipole_D": 0.93, "starts_tried": 10}, {"distance_Å": 0.15, "screening": 0.363, "electrons": "19 σ, 16 π, 4 δ", "spin": 1, "S²": 0.76, "highest_filled_level_eV": -2.78, "dipole_D": 0.69, "starts_tried": 9}, {"distance_Å": 0.2, "screening": 0.277, "electrons": "19 σ, 16 π, 4 δ", "spin": 1, "S²": 0.76, "highest_filled_level_eV": -2.8, "dipole_D": 0.42, "next_configuration_eV": 0.73, "starts_tried": 9}, {"distance_Å": 0.25, "screening": 0.218, "electrons": "19 σ, 16 π, 4 δ", "spin": 1, "S²": 0.76, "highest_filled_level_eV": -2.88, "dipole_D": 0.51, "next_configuration_eV": 0.52, "starts_tried": 11}, {"distance_Å": 0.3, "screening": 0.178, "electrons": "19 σ, 16 π, 4 δ", "spin": 1, "S²": 0.76, "highest_filled_level_eV": -2.93, "dipole_D": 0.64, "next_configuration_eV": 0.42, "starts_tried": 11}, {"distance_Å": 0.35, "screening": 0.149, "electrons": "19 σ, 16 π, 4 δ", "spin": 1, "S²": 0.76, "highest_filled_level_eV": -2.71, "dipole_D": 0.01, "next_configuration_eV": 0.51, "starts_tried": 9}, {"distance_Å": 0.4, "screening": 0.124, "electrons": "19 σ, 16 π, 4 δ", "spin": 1, "S²": 0.75, "highest_filled_level_eV": -2.4, "dipole_D": -1.21, "next_configuration_eV": 0.72, "starts_tried": 8}, {"distance_Å": 0.45, "screening": 0.102, "electrons": "19 σ, 16 π, 4 δ", "spin": 1, "S²": 0.75, "highest_filled_level_eV": -2.3, "dipole_D": -1.23, "next_configuration_eV": 0.79, "starts_tried": 8}, {"distance_Å": 0.5, "screening": 0.0834, "electrons": "19 σ, 16 π, 4 δ", "spin": 1, "S²": 0.75, "highest_filled_level_eV": -2.28, "dipole_D": -0.84, "next_configuration_eV": 0.81, "starts_tried": 8}, {"distance_Å": 0.6, "screening": 0.0574, "electrons": "19 σ, 16 π, 4 δ", "spin": 1, "S²": 0.75, "highest_filled_level_eV": -2.31, "dipole_D": 0.13, "next_configuration_eV": 0.91, "starts_tried": 8}, {"distance_Å": 0.7, "screening": 0.0412, "electrons": "19 σ, 16 π, 4 δ", "spin": 1, "S²": 0.76, "highest_filled_level_eV": -2.51, "dipole_D": 1.3, "starts_tried": 6}, {"distance_Å": 0.8, "screening": 0.0305, "electrons": "19 σ, 16 π, 4 δ", "spin": 1, "S²": 0.75, "highest_filled_level_eV": -3.0, "dipole_D": 1.99, "starts_tried": 6}, {"distance_Å": 0.9, "screening": 0.0226, "electrons": "19 σ, 16 π, 4 δ", "spin": 1, "S²": 0.75, "highest_filled_level_eV": -3.68, "dipole_D": 1.92, "starts_tried": 6}, {"distance_Å": 1.0, "screening": 0.0163, "electrons": "19 σ, 16 π, 4 δ", "spin": 1, "S²": 0.75, "highest_filled_level_eV": -4.16, "dipole_D": 1.74, "starts_tried": 5}, {"distance_Å": 1.1, "screening": 0.0111, "electrons": "19 σ, 16 π, 4 δ", "spin": 1, "S²": 0.75, "highest_filled_level_eV": -4.37, "dipole_D": 1.66, "starts_tried": 5}, {"distance_Å": 1.2, "screening": 0.00693, "electrons": "19 σ, 16 π, 4 δ", "spin": 1, "S²": 0.75, "highest_filled_level_eV": -4.47, "dipole_D": 1.58, "starts_tried": 5}, {"distance_Å": 1.3, "screening": 0.00372, "electrons": "19 σ, 16 π, 4 δ", "spin": 1, "S²": 0.75, "highest_filled_level_eV": -4.55, "dipole_D": 1.45, "starts_tried": 6}, {"distance_Å": 1.4, "screening": 0.00131, "electrons": "19 σ, 16 π, 4 δ", "spin": 1, "S²": 0.75, "highest_filled_level_eV": -4.64, "dipole_D": 1.26, "starts_tried": 6}, {"distance_Å": 1.5, "screening": -0.000471, "electrons": "19 σ, 16 π, 4 δ", "spin": 1, "S²": 0.75, "highest_filled_level_eV": -4.76, "dipole_D": 1.0, "starts_tried": 6}, {"distance_Å": 1.6, "screening": -0.00175, "electrons": "19 σ, 16 π, 4 δ", "spin": 1, "S²": 0.75, "highest_filled_level_eV": -4.9, "dipole_D": 0.69, "starts_tried": 6}]}, "convergence_with_the_basis": [{"distance_Å": 0.2, "r²SCAN_eV": {"double_zeta": 2799.6, "triple_zeta": 2789.3, "quadruple_zeta": 2788.5}, "triple_over_quadruple_in_%": 0.0}, {"distance_Å": 0.5, "r²SCAN_eV": {"double_zeta": 337.8, "triple_zeta": 336.3, "quadruple_zeta": 336.2}, "triple_over_quadruple_in_%": 0.0}, {"distance_Å": 1.0, "r²SCAN_eV": {"double_zeta": 32.98, "triple_zeta": 32.77, "quadruple_zeta": 32.72}, "triple_over_quadruple_in_%": 0.1}, {"distance_Å": 1.4, "r²SCAN_eV": {"double_zeta": 1.935, "triple_zeta": 1.883, "quadruple_zeta": 1.872}, "triple_over_quadruple_in_%": 0.5}], "against_VASP": {"about": "How close VASP's PAW files can come. These are other runs than those above: r²SCAN without spin and with Fermi smearing of 0.3 eV, for the pair and its atoms, so that both codes treat spin and occupations alike. The values are free energies. VASP had its PBE-made files, a cubic box of 11 Å and the stated cutoff. Its error is against PySCF with all electrons, and includes those of its frozen cores, its overlapping spheres, its cutoff and its box, and that of PySCF's basis. The box's reached 3.5% in tests with Cs, at 3 eV. VASP's error is given as a percentage only where the all-electron repulsion is over 3 eV. A null is a run that didn't converge or finish, as VASP's may not where its spheres overlap far.", "values": [{"distance_Å": 0.6, "all_electrons_eV": 193.2, "VASP_eV": {"Be and Br at 400 eV": 146.2, "Be_sv and Br at 400 eV": 160.0, "Be_sv_GW and Br_GW at 900 eV": 158.4}, "error_in_%": {"Be and Br at 400 eV": -24.3, "Be_sv and Br at 400 eV": -17.2, "Be_sv_GW and Br_GW at 900 eV": -18.0}}, {"distance_Å": 0.7, "all_electrons_eV": 118.9, "VASP_eV": {"Be and Br at 400 eV": 105.9, "Be_sv and Br at 400 eV": 100.6, "Be_sv_GW and Br_GW at 900 eV": 100.8}, "error_in_%": {"Be and Br at 400 eV": -11.0, "Be_sv and Br at 400 eV": -15.4, "Be_sv_GW and Br_GW at 900 eV": -15.2}}, {"distance_Å": 0.8, "all_electrons_eV": 77.2, "VASP_eV": {"Be and Br at 400 eV": 76.12, "Be_sv and Br at 400 eV": 65.83, "Be_sv_GW and Br_GW at 900 eV": 66.12}, "error_in_%": {"Be and Br at 400 eV": -1.4, "Be_sv and Br at 400 eV": -14.7, "Be_sv_GW and Br_GW at 900 eV": -14.4}}, {"distance_Å": 0.9, "all_electrons_eV": 51.13, "VASP_eV": {"Be and Br at 400 eV": 53.02, "Be_sv and Br at 400 eV": 44.75, "Be_sv_GW and Br_GW at 900 eV": 44.63}, "error_in_%": {"Be and Br at 400 eV": 3.7, "Be_sv and Br at 400 eV": -12.5, "Be_sv_GW and Br_GW at 900 eV": -12.7}}, {"distance_Å": 1.0, "all_electrons_eV": 33.37, "VASP_eV": {"Be and Br at 400 eV": 35.19, "Be_sv and Br at 400 eV": 30.73, "Be_sv_GW and Br_GW at 900 eV": 30.3}, "error_in_%": {"Be and Br at 400 eV": 5.5, "Be_sv and Br at 400 eV": -7.9, "Be_sv_GW and Br_GW at 900 eV": -9.2}}, {"distance_Å": 1.1, "all_electrons_eV": 20.91, "VASP_eV": {"Be and Br at 400 eV": 22.02, "Be_sv and Br at 400 eV": 20.39, "Be_sv_GW and Br_GW at 900 eV": 19.94}, "error_in_%": {"Be and Br at 400 eV": 5.3, "Be_sv and Br at 400 eV": -2.5, "Be_sv_GW and Br_GW at 900 eV": -4.6}}, {"distance_Å": 1.2, "all_electrons_eV": 12.26, "VASP_eV": {"Be and Br at 400 eV": 12.78, "Be_sv and Br at 400 eV": 12.49, "Be_sv_GW and Br_GW at 900 eV": 12.2}, "error_in_%": {"Be and Br at 400 eV": 4.2, "Be_sv and Br at 400 eV": 1.9, "Be_sv_GW and Br_GW at 900 eV": -0.5}}, {"distance_Å": 1.3, "all_electrons_eV": 6.394, "VASP_eV": {"Be and Br at 400 eV": 6.576, "Be_sv and Br at 400 eV": 6.668, "Be_sv_GW and Br_GW at 900 eV": 6.524}, "error_in_%": {"Be and Br at 400 eV": 2.8, "Be_sv and Br at 400 eV": 4.3, "Be_sv_GW and Br_GW at 900 eV": 2.0}}, {"distance_Å": 1.4, "all_electrons_eV": 2.506, "VASP_eV": {"Be and Br at 400 eV": 2.54, "Be_sv and Br at 400 eV": 2.652, "Be_sv_GW and Br_GW at 900 eV": 2.597}}, {"distance_Å": 1.5, "all_electrons_eV": -0.005, "VASP_eV": {"Be and Br at 400 eV": -0.023, "Be_sv and Br at 400 eV": 0.047, "Be_sv_GW and Br_GW at 900 eV": 0.036}}, {"distance_Å": 1.6, "all_electrons_eV": -1.573, "VASP_eV": {"Be and Br at 400 eV": -1.604, "Be_sv and Br at 400 eV": -1.547, "Be_sv_GW and Br_GW at 900 eV": -1.552}}, {"distance_Å": 1.8, "all_electrons_eV": -2.996, "VASP_eV": {"Be and Br at 400 eV": -3.021, "Be_sv and Br at 400 eV": -2.998, "Be_sv_GW and Br_GW at 900 eV": -2.986}}]}, "run_times": ["a free atom's levels in PySCF, in r²SCAN and then Hartree–Fock, to choose its frozen core, 2 runs (1 atoms): 2 to 5 s each on 16 vCPUs (AMD EPYC).", "all-electron runs of a free atom in PySCF: a search of its configurations in r²SCAN, and then LDA, PBE0, ωB97M-V, Hartree–Fock, MP2 and CCSD(T), 2 runs (1 atoms): 8 to 24 s each on 16 vCPUs (AMD EPYC).", "all-electron runs of the pair at each distance in PySCF: a search of its configurations in r²SCAN, and then LDA, PBE0, ωB97M-V, Hartree–Fock, MP2 and CCSD(T) (2 atoms): 1,155 s on 16 vCPUs (AMD EPYC).", "a search of the pair's configurations, in all-electron Hartree–Fock in PySCF (2 atoms): 76 s on 16 vCPUs (AMD EPYC).", "all-electron r²SCAN single points without spin in PySCF, of the pair and its atoms (2 atoms): 36 s on 16 vCPUs (AMD EPYC)."]}